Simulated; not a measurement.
{"formula": "Tm5Sb3", "space_group": "Pnma", "property": "orbital make-up of the electronic states", "method": {"name": "r²SCAN+rVV10, with Löwdin's projections of the states", "program": "our DFT code", "known_error": "In our tests on 61 crystals, our DFT code and VASP agreed within 0.05 eV on a centre and 1 point on a share nine times in ten, but another choice of orbitals often changes a share by 10 to 60% of itself, and typically moves a centre by 0.1 eV, or by 0.3 for an early metal's d and 0.7 for a metal's p."}, "notes": ["Our DFT code projects the states on free atoms' orbitals, made orthogonal by Löwdin's method, and our own script averages over energy, so counts and shares are approximate.", "A shell's centre is the mean energy of the middle 80% of its filled states, over all its element's atoms, and its marks are the means around their 10% and 90% points. Its count includes its share of the bonds, so a formally empty shell has one too.", "Energies are from the Fermi level, and states are counted down to −17 eV. A shell may have gaps between its marks, so its centre is a mean and needn't be a level. Weight in a distant band can pull a mark far out, and the centre too.", "Densities of states are of both spins, and are converged to about 5%, except beside narrow peaks and in dips. Those at the Fermi level are averaged over about 0.1 eV, so beside a steep edge they take in its tail.", "The rest of the states lies in shells that aren't named, such as most elements' outer s, or in no orbital, as between the atoms. Most metals' empty p shells aren't projected on, so their neighbours' counts and shares take in part of that weight.", "The d shell of Tm is wide enough to take in part of the neighbours' states, so its weight in the filled states and at the Fermi level can be too high.", "These states are calculated without spin–orbit coupling, which would split Sb 5p.", "The remaining notes are on the crystal's structure and ground state.", "Tm is calculated as trivalent, with its 4f electrons held in the core, so their moment and levels are left out. Its PAW file is pslibrary's, regenerated with an added f projector that was set by agreement with VASP.", "The ground state's values with spin–orbit coupling are our DFT code's without it, plus the changes that VASP finds in r²SCAN, since our DFT code can't add it with our PAW files that hold 4f electrons in the core."], "values": {"filled_shells": {"Tm 5d": {"electrons_per_atom": 2.2, "centre_eV": -2.14, "lower_mark_eV": null, "upper_mark_eV": -0.2}, "Sb 5s": {"electrons_per_atom": 1.4, "centre_eV": -10.08, "lower_mark_eV": -10.7, "upper_mark_eV": -8.7}, "Sb 5p": {"electrons_per_atom": 3.7, "centre_eV": -3.33, "lower_mark_eV": -4.9, "upper_mark_eV": -2.1}}, "states_at_the_fermi_level_per_eV_per_atom": 0.62, "mean_states_per_eV_per_atom_in_ranges_from_the_fermi_level": {"−1.5 to 0 eV": 0.5, "−0.3 to 0 eV": 0.73, "0 to 0.3 eV": 0.64, "0 to 1.5 eV": 0.65}, "shares_at_the_fermi_level_percent": {"Tm 5d": 86, "Sb 5p": 5, "the rest": 8}, "states_at_the_fermi_level_per_eV_per_atom_of_its_element": {"Tm 5d": 0.86, "Sb 5s": 0.007, "Sb 5p": 0.083}}, "structure": {"cell": {"a": 11.601, "b": 9.085, "c": 7.969}, "sites": [["Tm", "4c", 0.0048, 0.25, 0.0239], ["Tm", "4c", 0.2276, 0.25, 0.3271], ["Tm", "4c", 0.2911, 0.25, 0.8428], ["Tm", "8d", 0.0661, 0.0597, 0.6909], ["Sb", "4c", 0.4754, 0.25, 0.0967], ["Sb", "8d", 0.1745, 0.5088, 0.0631]], "relaxed_in": "r²SCAN+rVV10", "starting_structure": "a measured one from the Crystallography Open Database"}, "ground_state": {"method": "r²SCAN+rVV10", "program": "our DFT code", "energy_above_hull_meV_per_atom": 0, "magnetic_order_without_4f_moments": "none"}, "notes_on_the_results": {"notes": ["Part of Tm 5d lies far down, among the s bands, which pull its lower mark down to −7.0 eV, so that isn't given as a value.", "Within 1.5 eV of the Fermi level the density of states, per eV and atom and averaged over about 0.1 eV, is highest (0.89) at −0.40 eV. Unaveraged, it is under 0.002, as in a gap or a very light band, from about −1.58 to −1.38 eV."]}, "run_times": {"this_property": ["Our DFT code, r²SCAN+rVV10 single point with density of states (32 atoms, 60 k-points, 432-point k-mesh for the density of states): 4.5 min on 16 vCPUs (AMD EPYC)."]}}